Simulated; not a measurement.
{"material": "amorphous In₂O₃", "defect": "Pt in place of In", "method": "These results are calculated by density functional theory, in the hybrid HSE06 unless a key names another functional. The film is modelled by 6 periodic cells, with no surface, which were chosen from 8 for a low energy and a wide gap. First the learned potential PET-MAD-S 1.6 quenched them from the melt at about 60 K/ps, with springs to keep hot anions from pairing. r²SCAN then aged each by keeping whichever of over 100 local disturbances lowered it, and r²SCAN+rVV10 relaxed it to zero stress. Plain r²SCAN then relaxed its atoms once more. Each site is a random In atom of a cell. The film only relaxes about the defect, and isn't melted or annealed with it, so an impurity that was there during growth may be bonded otherwise. Our plane-wave PAW DFT code relaxed each charge at fixed volume and spin, first in r²SCAN (500 eV) from distorted starts and from the neighbouring charges' structures, and then in HSE06 (450 eV) from the best of those, at the k-point (¼, ¼, ¼), with Γ too for the band edges. Spin–orbit coupling and zero-point motion are left out. Charged cells have Kumagai and Oba's correction, and vertical levels that of Gake et al., both in our own code, with the film's dielectric constants from perturbation theory in r²SCAN, at Γ in one to three of its cells.", "known_error": "In our tests, mostly on vacancies, H and main-group guests in oxides and nitrides, a site's thermodynamic level in HSE06 moved by 0.05 eV in VASP at the same structures (root mean square), by 0.2 in a cell four times as large, and by 0.2 with 60% more starts, which moved a mean of six sites by 0.1. Most hardly moved, and a few by 1 eV or more. Those starts moved HSE06's vertical levels by 0.4 eV, and formation energies in both HSE06 and r²SCAN by 0.2, apart from two sites in Si₃N₄. Where we compared them, HSE06's gaps of such cells lay from about 1.5 eV under measured ones (SiO₂ and AlN) to about 1 over (Nb₂O₅), so whether a level near an edge is in a real film's gap isn't settled.", "check_against_measurements": "In HSE06, eleven vertical levels in amorphous oxides were 0.9 eV from measured absorption, photoemission and detrapping energies (root mean square), which misses our bar of 0.6, though an absorption also has the attraction that these leave out. The error in a change was 1.2 eV, against 2.1 for predicting none. HSE06's thermodynamic levels in two silicate glasses failed against redox potentials in melts: under 80% of pairs were in order, and changes were worse than predicting none. A melt compensates each charge and these cells don't, and the errors follow the defect's charge, by about 1 eV for each unit.", "definitions": "A level is the Fermi level at which two relaxed charges are equal in energy, whatever barrier lies between them. A vertical level keeps the atoms of its first charge, and has no attraction between electron and hole. Each method's edges are its own highest filled and lowest empty levels of the same cell with nothing added. They can be tail states, and they and the film's own traps can lie on the miscoordinated atoms that a fast quench leaves. U is the level at which a charge gains an electron less that at which it loses one. It is given only at sites where every carrier is on or beside the defect, and the spin on the Pt changes in both steps with no bond between anions made or broken, so its mean needn't be the difference of the mean levels. A carrier counts as spread if under about half of it lies in a sphere of 15 atoms' volume. So small a cell can't hold a shallow, hydrogen-like state. A state with no unpaired electron is spin-restricted. Each method has its own state of each charge, which is the lowest that it found, except that one with a spread carrier has to be 0.7 eV lower to count, and one with a carrier trapped elsewhere 0.5 eV. Charges that weren't tried can be lower, as the film itself can trap further carriers. A bond is any contact within 0.45 Å of the covalent radii's sum that no third atom bridges at over 80°. Formation energies have the Fermi level at the method's own valence edge, and exchange atoms with fcc Pt and tetragonal In. They leave out what the glass itself gained, where undoing the defect shows a gain. If the Pt held all the change, its formal valence would be the charge plus 3.", "charges_tried": ["+1", "0", "−1", "−2", "−3"], "sites": 6, "levels": [{"charges": "+1/0", "above_valence_edge_in_hse06_ev": {"mean": 2.68, "standard_deviation": 0.32, "sites": 6}, "below_conduction_edge_in_hse06_ev": {"mean": -0.56, "standard_deviation": 0.35, "sites": 6}, "above_valence_edge_by_site_in_hse06_ev": [3.06, 2.24, 2.6, 3.0, 2.42, 2.78], "above_valence_edge_in_r2scan_ev": {"mean": 1.97, "standard_deviation": 0.3, "sites": 6}, "notes_on_hse06": ["At all 6 sites it lies above the conduction edge, so charge 0 is at best metastable."]}, {"charges": "0/−1", "above_valence_edge_in_hse06_ev": {"mean": 2.16, "standard_deviation": 0.43, "sites": 6}, "below_conduction_edge_in_hse06_ev": {"mean": -0.04, "standard_deviation": 0.43, "sites": 6}, "above_valence_edge_by_site_in_hse06_ev": [2.38, 2.32, 1.98, 1.41, 2.64, 2.22], "above_valence_edge_in_r2scan_ev": {"mean": 1.48, "standard_deviation": 0.4, "sites": 6}, "notes_on_hse06": ["At 4 of the 6 sites it lies above the conduction edge, so charge −1 is at best metastable.", "At 2 of the 6 sites neither charge is the lowest anywhere in the gap."]}, {"charges": "−1/−2", "above_valence_edge_in_hse06_ev": {"mean": 3.52, "standard_deviation": 0.27, "sites": 2}, "below_conduction_edge_in_hse06_ev": {"mean": -1.37, "standard_deviation": 0.19, "sites": 2}, "above_valence_edge_by_site_in_hse06_ev": [null, 3.33, null, null, 3.71, null], "above_valence_edge_in_r2scan_ev": {"mean": 2.67, "standard_deviation": 0.24, "sites": 2}, "notes_on_hse06": ["At 4 of the 6 sites there is no value, as a carrier is spread over the cell at charge −2.", "At 2 of the 6 sites it lies above the conduction edge, so charge −2 is at best metastable."]}, {"charges": "−2/−3", "above_valence_edge_in_hse06_ev": {"mean": 2.95, "standard_deviation": 0.22, "sites": 2}, "below_conduction_edge_in_hse06_ev": {"mean": -0.8, "standard_deviation": 0.14, "sites": 2}, "above_valence_edge_by_site_in_hse06_ev": [null, 2.79, null, null, 3.11, null], "above_valence_edge_in_r2scan_ev": {"mean": 2.19, "standard_deviation": 0.31, "sites": 2}, "notes_on_hse06": ["At 4 of the 6 sites there is no value, as a carrier is spread over the cell at charge −2 and −3.", "At 2 of the 6 sites it lies above the conduction edge, so charge −3 is at best metastable."]}, {"charges": "+1/−1", "above_valence_edge_in_hse06_ev": {"mean": 2.42, "standard_deviation": 0.2, "sites": 6}, "below_conduction_edge_in_hse06_ev": {"mean": -0.3, "standard_deviation": 0.22, "sites": 6}, "above_valence_edge_by_site_in_hse06_ev": [2.72, 2.28, 2.29, 2.2, 2.53, 2.5], "above_valence_edge_in_r2scan_ev": {"mean": 1.72, "standard_deviation": 0.23, "sites": 6}, "notes_on_hse06": ["At all 6 sites it lies above the conduction edge, so charge −1 is at best metastable."]}, {"charges": "−1/−3", "above_valence_edge_in_hse06_ev": {"mean": 3.24, "standard_deviation": 0.25, "sites": 2}, "below_conduction_edge_in_hse06_ev": {"mean": -1.08, "standard_deviation": 0.16, "sites": 2}, "above_valence_edge_by_site_in_hse06_ev": [null, 3.06, null, null, 3.41, null], "above_valence_edge_in_r2scan_ev": {"mean": 2.43, "standard_deviation": 0.28, "sites": 2}, "notes_on_hse06": ["At 4 of the 6 sites there is no value, as a carrier is spread over the cell at charge −3.", "At 2 of the 6 sites it lies above the conduction edge, so charge −3 is at best metastable."]}], "vertical_levels": [{"from_charge": "0", "to_charge": "+1", "above_valence_edge_in_hse06_ev": {"mean": 0.7, "standard_deviation": 0.21, "sites": 6}, "below_conduction_edge_in_hse06_ev": {"mean": 1.42, "standard_deviation": 0.28, "sites": 6}, "above_valence_edge_by_site_in_hse06_ev": [0.81, 0.53, 0.63, 0.43, 0.81, 1.01]}, {"from_charge": "−1", "to_charge": "0", "above_valence_edge_in_hse06_ev": {"mean": 0.92, "standard_deviation": 0.35, "sites": 6}, "below_conduction_edge_in_hse06_ev": {"mean": 1.2, "standard_deviation": 0.32, "sites": 6}, "above_valence_edge_by_site_in_hse06_ev": [0.95, 1.01, 0.91, 0.41, 1.49, 0.74]}, {"from_charge": "−2", "to_charge": "−1", "above_valence_edge_in_hse06_ev": {"mean": 2.15, "standard_deviation": 0.13, "sites": 2}, "below_conduction_edge_in_hse06_ev": {"mean": 0.0, "standard_deviation": 0.21, "sites": 2}, "above_valence_edge_by_site_in_hse06_ev": [null, 2.24, null, null, 2.06, null], "notes_on_hse06": ["At 4 of the 6 sites there is no value, as a carrier lay away from the defect, the orbital nearest the gap wasn't the defect's, the changed state wasn't found on it, or a calculation failed. The mean leaves such sites out.", "At 1 of the 6 sites it lies within the conduction band."]}, {"from_charge": "−3", "to_charge": "−2", "above_valence_edge_in_hse06_ev": {"mean": 1.63, "standard_deviation": 0.21, "sites": 2}, "below_conduction_edge_in_hse06_ev": {"mean": 0.52, "standard_deviation": 0.13, "sites": 2}, "above_valence_edge_by_site_in_hse06_ev": [null, 1.48, null, null, 1.78, null], "notes_on_hse06": ["At 4 of the 6 sites there is no value, as a carrier lay away from the defect, the orbital nearest the gap wasn't the defect's, the changed state wasn't found on it, or a calculation failed. The mean leaves such sites out."]}], "u_by_charge_in_hse06_ev": {"0": {"mean": -0.53, "standard_deviation": 0.65, "sites": 6}, "−1": {"mean": 1.04, "standard_deviation": 0.04, "sites": 2}, "−2": {"mean": -0.57, "standard_deviation": 0.05, "sites": 2}}, "states_in_hse06": [{"charge": "+1", "sites_by_where_its_carriers_lie": {"on or beside the defect": 6}, "sites_where_it_is_the_lowest_of_the_charges_tried_somewhere_in_the_gap": 6, "sites_by_unpaired_electrons": {"0": 6}, "bonds_of_the_added_Pt": {"O": {"mean_number": 6.0, "mean_length_angstrom": 2.02}}, "formation_energy_in_r2scan_ev": {"mean": 2.06, "standard_deviation": 0.34, "sites": 6}}, {"charge": "0", "sites_by_where_its_carriers_lie": {"on or beside the defect": 6}, "sites_where_it_is_the_lowest_of_the_charges_tried_somewhere_in_the_gap": 0, "sites_by_unpaired_electrons": {"1": 6}, "sites_by_element_with_most_spin": {"Pt": 6}, "spin_on_the_added_Pt_where_the_state_has_unpaired_electrons": {"mean": 0.62, "standard_deviation": 0.03, "sites": 6}, "bonds_of_the_added_Pt": {"O": {"mean_number": 5.0, "mean_length_angstrom": 2.08}}, "formation_energy_in_r2scan_ev": {"mean": 4.03, "standard_deviation": 0.18, "sites": 6}}, {"charge": "−1", "sites_by_where_its_carriers_lie": {"on or beside the defect": 6}, "sites_where_it_is_the_lowest_of_the_charges_tried_somewhere_in_the_gap": 0, "sites_by_unpaired_electrons": {"0": 6}, "bonds_of_the_added_Pt": {"O": {"mean_number": 4.0, "mean_length_angstrom": 2.03}, "In": {"mean_number": 0.3, "mean_length_angstrom": 2.96}}, "formation_energy_in_r2scan_ev": {"mean": 5.51, "standard_deviation": 0.56, "sites": 6}}, {"charge": "−2", "sites_by_where_its_carriers_lie": {"some spread over the cell": 4, "on or beside the defect": 2}, "sites_where_it_is_the_lowest_of_the_charges_tried_somewhere_in_the_gap": 0, "sites_by_unpaired_electrons": {"1": 2}, "sites_by_element_with_most_spin": {"Pt": 2}, "spin_on_the_added_Pt_where_the_state_has_unpaired_electrons": {"mean": 0.57, "standard_deviation": 0.02, "sites": 2}, "bonds_of_the_added_Pt": {"O": {"mean_number": 3.0, "mean_length_angstrom": 2.11}, "In": {"mean_number": 0.5, "mean_length_angstrom": 2.7}}, "formation_energy_in_r2scan_ev": {"mean": 8.62, "standard_deviation": 0.54, "sites": 2}}, {"charge": "−3", "sites_by_where_its_carriers_lie": {"some spread over the cell": 4, "on or beside the defect": 2}, "sites_where_it_is_the_lowest_of_the_charges_tried_somewhere_in_the_gap": 0, "sites_by_unpaired_electrons": {"0": 2}, "bonds_of_the_added_Pt": {"O": {"mean_number": 2.0, "mean_length_angstrom": 2.03}, "In": {"mean_number": 2.0, "mean_length_angstrom": 2.65}}, "formation_energy_in_r2scan_ev": {"mean": 10.81, "standard_deviation": 0.85, "sites": 2}}], "film": {"cells": 6, "atoms_in_a_cell": {"In": 42, "O": 63}, "atoms_of_all_its_cells_by_number_of_bonds_in_r2scan": {"In": {"4": 3, "5": 90, "6": 153, "7": 6}, "O": {"3": 90, "4": 288}}, "density_in_r2scan_rvv10_g_per_cm3": 7.04, "static_dielectric_constant_in_r2scan": 15.31, "electronic_dielectric_constant_in_r2scan": 4.63, "gap_in_hse06_ev": 2.12, "gap_in_r2scan_ev": 1.12, "cells_found_to_trap_one_hole_stably_with_nothing_added_in_hse06": "6 of 6", "level_of_that_hole_above_valence_edge_in_hse06_ev": {"mean": 0.68, "standard_deviation": 0.09, "sites": 6}, "cells_found_to_trap_one_electron_stably_with_nothing_added_in_hse06": "0 of 6"}, "run_times": ["a batch of r²SCAN relaxations in our DFT code, 158 runs (105 atoms): 16 to 860 s each on 16 vCPUs (AMD EPYC, Intel Xeon).", "a batch of r²SCAN single points in our DFT code, 6 runs (105 atoms): 11 to 14 s each on 16 vCPUs (AMD EPYC).", "a batch of HSE06 relaxations in our DFT code, 47 runs (105 atoms): 75 to 1,474 s each on 16 vCPUs (AMD EPYC).", "a batch of HSE06 single points in our DFT code, 12 runs (105 atoms): 35 to 1,066 s each on 16 vCPUs (AMD EPYC)."]}